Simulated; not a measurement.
{"formula": "Li4Y3BiSe8", "space_group": "R-3m", "property": "lattice thermal conductivity", "of": {"temperature_K": 300}, "method": {"name": "the phonons' Boltzmann equation with three-phonon, four-phonon and isotope scattering, and wave-like tunnelling between branches, on forces from r²SCAN", "program": "The DFT code, phono3py 4.13 and FourPhonon 1.3, with our own scripts for the force constants", "known_error": "In our tests near 300 K, some in PBEsol, crystals that were too anharmonic for this method or had imaginary modes came out at 0.3 to 4 times the measured value."}, "notes": ["The crystal is taken as perfectly ordered, and any mixing of its elements on one kind of site, as in a solid solution, would usually lower the conductivity, and greatly if their masses differ widely.", "An element's sites are numbered in the order in which the structure lists them.", "Wavevectors q are in the reciprocal axes of the conventional cell.", "The vibrations are calculated without spin–orbit coupling, which can shift them with such heavy atoms.", "The remaining notes are on the crystal's structure and ground state.", "Without spin–orbit coupling, the gap in r²SCAN of a compound of Pb, Bi or Po can be far wider than the real one, as it is in PbTe and Bi₂Te₃.", "With spin–orbit coupling a gap in r²SCAN is usually too narrow, so it needn't be nearer the real one than the gap without."], "caution": "Some of these results are doubtful; see the notes after them.", "structure": {"cell": {"a": 8.167, "c": 19.551}, "sites": [["Li", "3a", 0, 0, 0], ["Li", "9e", 0.5, 0, 0], ["Y", "9d", 0.5, 0, 0.5], ["Bi", "3b", 0, 0, 0.5], ["Se", "6c", 0, 0, 0.25], ["Se", "18h", 0.1641, 0.8359, 0.0817]], "relaxed_in": "r²SCAN", "starting_structure": "a calculated one from the Alexandria database"}, "values": {"conductivity_W_per_m_K": null}, "ground_state": {"method": "r²SCAN", "program": "dft", "energy_above_hull_meV_per_atom": 4, "magnetic_order": "none"}, "notes_on_the_results": {"notes": ["The conductivity isn't settled, since at 300 K the calculated widths of its phonons are on average 15.4% of their frequencies, counting none as over 100%, and we trust this perturbation theory only up to 8%. Without four-phonon scattering, whose calculated rates are unsure once they are so high, the mean width would be 4.7%. The fitted force constants give no imaginary phonon.", "The solution itself came to 0.88 W/(m K), as a mean over directions. That and the figures below may be far off, and count as no values. In our tests, crystals that were too anharmonic mostly came out at 0.4 to 0.9 times their measured conductivities, but CuI at 4 times. The force constants were fitted to the forces in 84 randomly displaced supercells, with Born charges found by perturbation theory with r²SCAN.", "By direction, the solution came to 0.99 W/(m K) in the plane of a and b, and 0.66 along c.", "The heat capacity is 1.69 MJ/(m³ K). In displacements as large as classical thermal motion's, the cubic forces are 20% of the harmonic ones. The strongest bonds set that figure, which says little of a loosely held atom. Over all the modes, most of which carry little heat, the phonons' widths are on average 15.4% of their frequencies, and would be 4.7% without four-phonon scattering. Four-phonon collisions make 17% of the scattering of those that carry the heat.", "Half of the heat is carried by phonons below 37 cm⁻¹, and nine tenths below 110, in a spectrum that reaches 306. Half is carried by free paths of over 9.7 nm, in modes that hold 0.80% of the heat capacity. Half is carried by phonons that are faster than 2.2 km/s, and half by those that live longer than 4.4 ps. These medians follow whichever modes still carry the heat, so more scattering can raise them.", "By frequency, in steps of 25 cm⁻¹ from zero, the shares of the heat are 22, 46, 14, 8, 2, 1, 1, 1 and 2%, with 4% above 225. By branch, counted from the lowest at each wavevector, the first 6 carry 16, 34, 22, 5, 1 and 2%, and the other 42 together 20%.", "These are the 8 modes with the largest shares of the heat on this mesh of 441 wavevectors, each with its number of equivalent wavevectors, its frequency, speed and lifetime, and their joint share: branch 3 at q = (1/7, 0, 0), ×6, 29 cm⁻¹, 4.1 km/s, 9.3 ps, 7.6%; branch 2 at q = (0, 1/7, 1/3), ×6, 21 cm⁻¹, 2.3 km/s, 32 ps, 6.7%; branch 1 at q = (0, 1/7, 1/3), ×6, 20 cm⁻¹, 2.2 km/s, 32 ps, 6.2%; branch 2 at q = (1/7, 0, 0), ×6, 17 cm⁻¹, 2.5 km/s, 11 ps, 3.1%; branch 3 at q = (1/7, 0, 1/3), ×6, 33 cm⁻¹, 3.7 km/s, 5.5 ps, 2.9%; branch 2 at q = (1/7, 0, 2/3), ×6, 30 cm⁻¹, 2.2 km/s, 19 ps, 2.8%; branch 3 at q = (0, 0, 1/3), ×2, 20 cm⁻¹, 3.5 km/s, 14 ps, 2.4%; branch 2 at q = (0, 2/7, 1/3), ×6, 35 cm⁻¹, 2.0 km/s, 16 ps, 2.0%. The modes nearest Γ also stand for the longer waves that the mesh misses, so their shares, and those of the lowest frequencies, depend on the mesh. The four-phonon rates are sampled at random, so the lifetime and share of a mode that is scattered mostly that way can be far off.", "It would be 19% higher without four-phonon scattering, the same with one isotope of each element, and the same by relaxation times. Tunnelling between modes gives 32% of it, or 0.28 W/(m K), which is left out of the shares of the heat above. Our own correction for the longest sound waves, which phono3py's mesh samples poorly, gives 9% of the conductivity. In grains of 100 nm, whose walls scatter every phonon, it is 0.78 W/(m K), or 89% as much. That includes 0.29 W/(m K) of tunnelling, which was calculated again with the walls' scattering added to the modes' widths. Of the heat in those grains, tunnelling aside, half is carried below 44 cm⁻¹ and nine tenths below 129, and the lowest three branches carry 67%. With tunnelling, the conductivity within such a grain is 0.88 W/(m K) along a, 0.88 along b and 0.57 along c. Tunnelling isn't calculated again for the mean values without four-phonon scattering and with one isotope of each element, but is held at 0.28 W/(m K).", "By the fitted force constants, the lowest optical mode at Γ is 47 cm⁻¹, moving the atoms mostly along c, with 61% of its kinetic energy on Bi, 22% on Se (12% on Se2) and 15% on Y; and the lowest mode of the waves that double the cell, at q = (0, 0, 3/2), is 32 cm⁻¹, moving the atoms mostly perpendicular to c, with 52% of its kinetic energy on Se (39% on Se2 and 13% on Se1), 28% on Y and 21% on Bi. Under 40 cm⁻¹ the fit can be off by tens of cm⁻¹, and can hide a weak instability. A mode can be low because its atoms are heavy, so these shares needn't show which atom is held most loosely.", "At 300 K its phonons are strongly damped. Heat then also shifts their frequencies, which is left out, and can change the value by a third or more. This cell is nearly made up of copies of a smaller one, whose branches it folds together, so tunnelling's share isn't settled. In our test, on structures that a learned potential relaxed and with its forces, practically pure MgO, Si and AlN in cells of 16 to 64 atoms got 11 to 25% less conductivity than in their own cells, and up to 22% of it counted as tunnelling, against under 1%.", "A separate calculation of its harmonic spectrum, by frozen waves, found no imaginary mode at its own wavevectors."]}, "run_times": {"this_property": ["Drawing of randomly displaced supercells: 2 s on 4 vCPUs (AMD EPYC).", "r²SCAN single point, 78 runs: from 7 s (48 atoms, 2×2×2 k-mesh) to 68 s (64 atoms, 2×2×2 k-mesh) on 16 vCPUs, summing to 26 min.", "r²SCAN single point, 10 runs (48 atoms, 4 k-points): 30 to 70 s each on 4 vCPUs (Intel Xeon), summing to 7.1 min.", "r²SCAN DFPT permittivity and Born charges with their ground state (16 atoms, 50 k-points, further k-points of its own for the field's response): 27 s on 16 vCPUs (Intel Xeon).", "phono3py and FourPhonon, phonon Boltzmann transport with three-phonon scattering and randomly sampled four-phonon processes, after a fit of force constants to given forces (16 atoms, 441 three-phonon q-points): 3.1 min on 16 vCPUs (AMD EPYC).", "Together these used 8.4 vCPU-hours."]}}